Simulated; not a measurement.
{"series": "added HX (3.5 per nm², or 4/9 for each (1×1) cell of the unreconstructed face), on Si(111), with one H on each top Si atom", "what_changes": "the halogen X", "about": "These values are gathered from the members' own records, and the series may have further members that aren't given here. A pair of members is compared in the methods that have both. The methods disagree on it if two put it in opposite orders, each by more than any stated margin, and it's otherwise too close to tell if one is within that margin. Signs are counted likewise. A percentage is null where the mean size is within the margin. Agreement between methods doesn't show that they're right.", "quantities": [{"quantity": "the mean energy of HX(g) → HX(surface, split or whole), in eV", "methods_and_checks": ["r²SCAN+rVV10, on the lowest structures that a search on learned potentials and DFT's relaxations found. A mean or a change counts from the starting surface. RPBE, rev-vdW-DF2 and HSE06 are single points on the r²SCAN+rVV10 structures and lattice, and of those only rev-vdW-DF2 has dispersion. The cell keeps the untreated lattice, so a modified layer can be strained. Energies have no zero-point, thermal or spin–orbit terms, and none is a barrier. Against measurements, r²SCAN+rVV10 overbound atoms on metals by a mean 12% of their bonds (28% for halogens), where RPBE erred by 5%, and its shifts of levels were off by 38%. Both missed our marks. No binding energy was checked on a semiconductor."], "members": [{"member": "F", "note": "Back bonds broken in the cell: 5. Added atoms that lie beneath a neighbour: 0. Atoms other than H, N, O, S and halogens that lie over 1.2 Å from the starting places that they best match: 2 Si (up to 4.5 Å; 2 lifted by over 1.5 Å, and at most 3.3). Still whole: 0 of the 4 HF. New bonds among the surface's own atoms: 1 Si–Si.", "r²SCAN+rVV10": -1.12, "RPBE": -0.79, "rev-vdW-DF2": -1.02, "HSE06": -0.93}, {"member": "Cl", "note": "Back bonds broken in the cell: 5. Added atoms that lie beneath a neighbour: 0. Atoms other than H, N, O, S and halogens that lie over 1.2 Å from the starting places that they best match: 2 Si (up to 4.4 Å; 2 lifted by over 1.5 Å, and at most 3.3). Still whole: 0 of the 4 HCl. New bonds among the surface's own atoms: 1 Si–Si.", "r²SCAN+rVV10": -0.7, "RPBE": -0.34, "rev-vdW-DF2": -0.65, "HSE06": -0.5}], "agreement": {"margin": 0.03, "all methods": {"on_each_member's_sign": {"agree": 2, "disagree": 0}, "on_each_pair's_order": {"agree": 1, "disagree": 0}}, "RPBE against r²SCAN+rVV10": {"on_each_member's_sign": {"agree": 2, "disagree": 0}, "on_each_pair's_order": {"agree": 1, "disagree": 0}, "mean_difference": 0.345, "mean_absolute_difference_as_percent_of_the_mean_size": 37.9, "mean_absolute_difference_in_changes_between_members_as_percent_of_their_mean_size": 7.1}, "rev-vdW-DF2 against r²SCAN+rVV10": {"on_each_member's_sign": {"agree": 2, "disagree": 0}, "on_each_pair's_order": {"agree": 1, "disagree": 0}, "mean_difference": 0.075, "mean_absolute_difference_as_percent_of_the_mean_size": 8.2, "mean_absolute_difference_in_changes_between_members_as_percent_of_their_mean_size": 11.9}, "HSE06 against r²SCAN+rVV10": {"on_each_member's_sign": {"agree": 2, "disagree": 0}, "on_each_pair's_order": {"agree": 1, "disagree": 0}, "mean_difference": 0.195, "mean_absolute_difference_as_percent_of_the_mean_size": 21.4, "mean_absolute_difference_in_changes_between_members_as_percent_of_their_mean_size": 2.4}}}, {"quantity": "the rise of the vacuum level over the slab's inside, in eV", "methods_and_checks": ["r²SCAN+rVV10, on the lowest structures that a search on learned potentials and DFT's relaxations found. A mean or a change counts from the starting surface. RPBE, rev-vdW-DF2 and HSE06 are single points on the r²SCAN+rVV10 structures and lattice, and of those only rev-vdW-DF2 has dispersion. The cell keeps the untreated lattice, so a modified layer can be strained. Energies have no zero-point, thermal or spin–orbit terms, and none is a barrier. Against measurements, r²SCAN+rVV10 overbound atoms on metals by a mean 12% of their bonds (28% for halogens), where RPBE erred by 5%, and its shifts of levels were off by 38%. Both missed our marks. No binding energy was checked on a semiconductor. A rebuilt layer's shift of levels depends on the structure that its search ended in, which all the methods share. In 76 such layers a second search moved it by a mean 22% (0.24 eV) in r²SCAN+rVV10, and by up to 2 eV, with a change of sign. It moved 78 plain overlayers' shifts by a mean 4%, and seven of those by 0.05 to 0.5 eV."], "members": [{"member": "F", "r²SCAN+rVV10": 0.48, "RPBE": 0.47, "rev-vdW-DF2": 0.47, "HSE06": 0.53}, {"member": "Cl", "r²SCAN+rVV10": 0.45, "RPBE": 0.45, "rev-vdW-DF2": 0.44, "HSE06": 0.49}], "agreement": {"margin": 0.03, "all methods": {"on_each_member's_sign": {"agree": 2, "disagree": 0}, "on_each_pair's_order": {"agree": 0, "disagree": 0, "too_close_to_tell": 1}}, "RPBE against r²SCAN+rVV10": {"on_each_member's_sign": {"agree": 2, "disagree": 0}, "on_each_pair's_order": {"agree": 0, "disagree": 0, "too_close_to_tell": 1}, "mean_difference": -0.005, "mean_absolute_difference_as_percent_of_the_mean_size": 1.1, "mean_absolute_difference_in_changes_between_members_as_percent_of_their_mean_size": null}, "rev-vdW-DF2 against r²SCAN+rVV10": {"on_each_member's_sign": {"agree": 2, "disagree": 0}, "on_each_pair's_order": {"agree": 0, "disagree": 0, "too_close_to_tell": 1}, "mean_difference": -0.01, "mean_absolute_difference_as_percent_of_the_mean_size": 2.2, "mean_absolute_difference_in_changes_between_members_as_percent_of_their_mean_size": null}, "HSE06 against r²SCAN+rVV10": {"on_each_member's_sign": {"agree": 2, "disagree": 0}, "on_each_pair's_order": {"agree": 0, "disagree": 0, "too_close_to_tell": 1}, "mean_difference": 0.045, "mean_absolute_difference_as_percent_of_the_mean_size": 9.7, "mean_absolute_difference_in_changes_between_members_as_percent_of_their_mean_size": null}}}, {"quantity": "the energy to take off SiX₃(g), in eV", "methods_and_checks": ["r²SCAN+rVV10. Each value is one local removal from the lowest structure that a search found, with ligands from within 5 Å. What stays behind was only relaxed, so a value is an upper bound, and can jump by several eV between members with the atom that was within reach and how well its hole heals. All the methods share those structures, so their agreement doesn't make such a jump a trend in etching. None has been checked against a measurement. RPBE, rev-vdW-DF2 and HSE06 are single points on the r²SCAN+rVV10 structures and lattice, and of those only rev-vdW-DF2 has dispersion. The cell keeps the untreated lattice, so a modified layer can be strained. Energies have no zero-point, thermal or spin–orbit terms, and none is a barrier."], "members": [{"member": "F", "note": "Bonds cut: 1 Si–Si. It had 3 of its 3 ligands already.", "r²SCAN+rVV10": 3.28, "RPBE": 2.74, "rev-vdW-DF2": 3.25, "HSE06": 3.11}, {"member": "Cl", "note": "Bonds cut: 1 Si–Si. It had 3 of its 3 ligands already. With the rest in its lowest known form it would be 3.05 eV in r²SCAN+rVV10.", "r²SCAN+rVV10": 3.16, "RPBE": 2.27, "rev-vdW-DF2": 3.18, "HSE06": 2.77}], "agreement": {"margin": 0.03, "all methods": {"on_each_member's_sign": {"agree": 2, "disagree": 0}, "on_each_pair's_order": {"agree": 1, "disagree": 0}}, "RPBE against r²SCAN+rVV10": {"on_each_member's_sign": {"agree": 2, "disagree": 0}, "on_each_pair's_order": {"agree": 1, "disagree": 0}, "mean_difference": -0.715, "mean_absolute_difference_as_percent_of_the_mean_size": 22.2, "mean_absolute_difference_in_changes_between_members_as_percent_of_their_mean_size": 291.7}, "rev-vdW-DF2 against r²SCAN+rVV10": {"on_each_member's_sign": {"agree": 2, "disagree": 0}, "on_each_pair's_order": {"agree": 1, "disagree": 0}, "mean_difference": -0.005, "mean_absolute_difference_as_percent_of_the_mean_size": 0.8, "mean_absolute_difference_in_changes_between_members_as_percent_of_their_mean_size": 41.7}, "HSE06 against r²SCAN+rVV10": {"on_each_member's_sign": {"agree": 2, "disagree": 0}, "on_each_pair's_order": {"agree": 1, "disagree": 0}, "mean_difference": -0.28, "mean_absolute_difference_as_percent_of_the_mean_size": 8.7, "mean_absolute_difference_in_changes_between_members_as_percent_of_their_mean_size": 183.3}}}, {"quantity": "the energy to take off SiX₂(g), in eV", "methods_and_checks": ["r²SCAN+rVV10. Each value is one local removal from the lowest structure that a search found, with ligands from within 5 Å. What stays behind was only relaxed, so a value is an upper bound, and can jump by several eV between members with the atom that was within reach and how well its hole heals. All the methods share those structures, so their agreement doesn't make such a jump a trend in etching. None has been checked against a measurement. RPBE, rev-vdW-DF2 and HSE06 are single points on the r²SCAN+rVV10 structures and lattice, and of those only rev-vdW-DF2 has dispersion. The cell keeps the untreated lattice, so a modified layer can be strained. Energies have no zero-point, thermal or spin–orbit terms, and none is a barrier."], "members": [{"member": "F", "note": "Bonds cut: 1 Si–Si and 1 Si–F. It had 2 of its 2 ligands already.", "r²SCAN+rVV10": 2.41, "RPBE": 1.63, "rev-vdW-DF2": 2.0, "HSE06": 2.07}, {"member": "Cl", "note": "Bonds cut: 1 Si–Si and 1 Si–Cl. It had 2 of its 2 ligands already.", "r²SCAN+rVV10": 2.13, "RPBE": 1.15, "rev-vdW-DF2": 1.81, "HSE06": 1.65}], "agreement": {"margin": 0.03, "all methods": {"on_each_member's_sign": {"agree": 2, "disagree": 0}, "on_each_pair's_order": {"agree": 1, "disagree": 0}}, "RPBE against r²SCAN+rVV10": {"on_each_member's_sign": {"agree": 2, "disagree": 0}, "on_each_pair's_order": {"agree": 1, "disagree": 0}, "mean_difference": -0.88, "mean_absolute_difference_as_percent_of_the_mean_size": 38.8, "mean_absolute_difference_in_changes_between_members_as_percent_of_their_mean_size": 71.4}, "rev-vdW-DF2 against r²SCAN+rVV10": {"on_each_member's_sign": {"agree": 2, "disagree": 0}, "on_each_pair's_order": {"agree": 1, "disagree": 0}, "mean_difference": -0.365, "mean_absolute_difference_as_percent_of_the_mean_size": 16.1, "mean_absolute_difference_in_changes_between_members_as_percent_of_their_mean_size": 32.1}, "HSE06 against r²SCAN+rVV10": {"on_each_member's_sign": {"agree": 2, "disagree": 0}, "on_each_pair's_order": {"agree": 1, "disagree": 0}, "mean_difference": -0.41, "mean_absolute_difference_as_percent_of_the_mean_size": 18.1, "mean_absolute_difference_in_changes_between_members_as_percent_of_their_mean_size": 50.0}}}]}